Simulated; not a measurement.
{"formula": "CaLaRhPd", "space_group": "Amm2", "property": "electric field gradients and quadrupole couplings", "method": {"name": "r²SCAN", "program": "our DFT code", "known_error": "In our tests on 74 crystals, 83 quadrupole couplings of various elements lay typically 10% from the measured ones, and within 25% four times in five, though small ones can be far off."}, "notes": ["The gradients are for atoms at rest. Vzz is the tensor's principal value of largest size. A coupling is the size of eQVzz/h, for the isotope's tabulated quadrupole moment Q (Stone, IAEA, INDC(NDS)-0833, 2021).", "The gradient at Pd is what is left of large parts that cancel. In our repeats of gradients over 0.3 × 10²¹ V/m² that passed our other checks, our DFT code's and VASP's sizes differed by over a quarter at 3 of 36 sites of Pd and 12 of 55 of Pt."], "caution": "Some of these results are doubtful; see the notes after them.", "structure": {"cell": {"a": 4.17, "b": 3.981, "c": 11.292}, "sites": [["Ca", "2a", 0, 0, 0], ["La", "2b", 0.5, 0, 0.2786], ["Rh", "2a", 0, 0, 0.7243], ["Pd", "2b", 0.5, 0, 0.5598]], "relaxed_in": "r²SCAN", "starting_structure": "a calculated one from the Alexandria database"}, "values": {"sites": {"Ca": {"Vzz_1e21_V_per_m2": 1.07, "asymmetry": 0.81, "isotope": "43Ca", "quadrupole_coupling_size_MHz": 1.06, "highest_NQR_line_MHz": 0.211}, "La": {"Vzz_1e21_V_per_m2": 2.0, "asymmetry": 0.16, "Vzz_axis": "along a", "isotope": "139La", "quadrupole_coupling_size_MHz": 9.98, "highest_NQR_line_MHz": 2.13}, "Rh": {"Vzz_1e21_V_per_m2": -6.95, "asymmetry": 0.82}, "Pd": {"Vzz_1e21_V_per_m2": -6.47, "asymmetry": 0.97, "isotope": "105Pd", "quadrupole_coupling_size_MHz": 103, "highest_NQR_line_MHz": 27.5}}}, "ground_state": {"method": "r²SCAN", "program": "our DFT code", "energy_above_hull_meV_per_atom": 36, "magnetic_order": "none"}, "notes_on_the_results": {"notes": ["At Ca, Rh and Pd, a coarser mesh of k-points may change the gradient by up to a quarter, or by 0.04 × 10²¹ V/m² where it is small.", "Where the asymmetry is near 1, Vzz's sign and axis say little."]}, "run_times": {"this_property": ["Our DFT code, r²SCAN single point with electric field gradients, 2 runs (4 atoms): 25 s (4,200 k-points) and 49 s (11,172 k-points) on 16 vCPUs (AMD EPYC)."]}}